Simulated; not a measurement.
{"formula": "Ba8Ni6N7", "space_group": "C2/c", "property": "electric field gradients and quadrupole couplings", "method": {"name": "r²SCAN", "program": "our DFT code", "known_error": "In our tests on 74 crystals, none a known magnet or with a U, 83 quadrupole couplings lay typically 10% from the measured ones, but small ones can be far off, and in four salts with nearly degenerate d orbitals Fe's Mössbauer splittings were mostly 1.6 to 3 times too large."}, "notes": ["The gradients are for atoms at rest. Vzz is the tensor's principal value of largest size. A coupling is the size of eQVzz/h, for the isotope's tabulated quadrupole moment Q (Stone, IAEA, INDC(NDS)-0833, 2021). A site's number counts its element's sites in the structure's order.", "The remaining notes are on the crystal's structure and ground state.", "r²SCAN can choose the wrong magnetic order, or give one to a crystal that really has none."], "caution": "Some of these results are doubtful; see the notes after them.", "values": {"sites": {"Ba1": {"Vzz_1e21_V_per_m2": 20.4, "asymmetry": 0.08, "isotope": "137Ba", "quadrupole_coupling_size_MHz": 116, "highest_NQR_line_MHz": 58.2}, "Ba2": {"Vzz_1e21_V_per_m2": 21.6, "asymmetry": 0.34, "isotope": "137Ba", "quadrupole_coupling_size_MHz": 123, "highest_NQR_line_MHz": 62.8}, "Ba3": {"Vzz_1e21_V_per_m2": 6.87, "asymmetry": 0.73, "isotope": "137Ba", "quadrupole_coupling_size_MHz": 39.2, "highest_NQR_line_MHz": 21.3}, "Ba4": {"Vzz_1e21_V_per_m2": -11.7, "asymmetry": 0.81, "isotope": "137Ba", "quadrupole_coupling_size_MHz": 66.7, "highest_NQR_line_MHz": 36.8}, "Ba5": {"Vzz_1e21_V_per_m2": 9.13, "asymmetry": 0.35, "isotope": "137Ba", "quadrupole_coupling_size_MHz": 52.1, "highest_NQR_line_MHz": 26.6}, "Ni1": {"Vzz_1e21_V_per_m2": 5.52, "asymmetry": 0.77, "isotope": "61Ni", "quadrupole_coupling_size_MHz": 21.6, "highest_NQR_line_MHz": 11.8}, "Ni2": {"Vzz_1e21_V_per_m2": 5.04, "asymmetry": 0.5, "isotope": "61Ni", "quadrupole_coupling_size_MHz": 19.7, "highest_NQR_line_MHz": 10.3}, "Ni3": {"Vzz_1e21_V_per_m2": -5.87, "asymmetry": 0.86, "isotope": "61Ni", "quadrupole_coupling_size_MHz": 23.0, "highest_NQR_line_MHz": 12.8}, "N1": {"Vzz_1e21_V_per_m2": -3.54, "asymmetry": 0.32, "Vzz_axis": "towards a neighbouring Ni", "isotope": "14N", "quadrupole_coupling_size_MHz": 1.75, "highest_NQR_line_MHz": 1.45}, "N2": {"Vzz_1e21_V_per_m2": 2.72, "asymmetry": 0.76, "Vzz_axis": "at 80° to its shortest bond (to Ni)", "isotope": "14N", "quadrupole_coupling_size_MHz": 1.35, "highest_NQR_line_MHz": 1.26}, "N3": {"Vzz_1e21_V_per_m2": 1.25, "asymmetry": 0.55, "Vzz_axis": "towards a neighbouring Ba", "isotope": "14N", "quadrupole_coupling_size_MHz": 0.62, "highest_NQR_line_MHz": 0.549}, "N4": {"Vzz_1e21_V_per_m2": 2.51, "asymmetry": 0.43, "isotope": "14N", "quadrupole_coupling_size_MHz": 1.24, "highest_NQR_line_MHz": 1.06}, "N5": {"Vzz_1e21_V_per_m2": -2.6, "asymmetry": 0.42, "Vzz_axis": "towards a neighbouring Ni", "isotope": "14N", "quadrupole_coupling_size_MHz": 1.28, "highest_NQR_line_MHz": 1.1}}}, "structure": {"cell": {"a": 9.517, "b": 16.61, "c": 12.004, "beta": 107.03}, "sites": [["Ba", "4e", 0, 0.2473, 0.25], ["Ba", "4e", 0, 0.9177, 0.25], ["Ba", "8f", 0.0651, 0.298, 0.6033], ["Ba", "8f", 0.0855, 0.4678, 0.1429], ["Ba", "8f", 0.207, 0.0896, 0.1001], ["Ni", "8f", 0.1391, 0.0793, 0.3858], ["Ni", "8f", 0.2475, 0.119, 0.6013], ["Ni", "8f", 0.2479, 0.2085, 0.8669], ["N", "4c", 0.25, 0.25, 0], ["N", "4e", 0, 0.0851, 0.25], ["N", "4e", 0, 0.5922, 0.25], ["N", "8f", 0.1946, 0.4418, 0.5001], ["N", "8f", 0.238, 0.1691, 0.7286]], "relaxed_in": "r²SCAN", "starting_structure": "a calculated one from the Materials Project"}, "ground_state": {"method": "r²SCAN", "program": "our DFT code", "energy_above_hull_meV_per_atom": 4, "magnetic_order": "ferrimagnetic"}, "notes_on_the_results": {"notes": ["By Löwdin's projections, N1's p orbital along the axis of Vzz holds 1.48 electrons, and the two across it 1.40 each on average; N2's p orbital along the axis of Vzz holds 1.37 electrons, and the two across it 1.45 each on average; N5's p orbital along the axis of Vzz holds 1.49 electrons, and the two across it 1.39 each on average. These counts move charge from anions to cations, so they compare only between sites with like neighbours, and to about 0.03 electron. In our tests an imbalance of under 0.2 electron followed the gradient poorly.", "The gradient at Ni1, Ni2 and Ni3 is less sure than the known error says. In our repeats of gradients over 0.3 × 10²¹ V/m² that passed our other checks, our DFT code's and VASP's sizes differed by over a quarter at 17 of 48 sites of Ni and 12 of 44 of Ir, against 4% of all others.", "The gradients are those of the magnetic state, whose order, uneven filling of the orbitals or slight distortion can give a site a gradient or an asymmetry that the structure's symmetry forbids. Where it makes a site's atoms differ, the largest is given. Vzz runs from +2.41 to +2.51 at N4, from −2.60 to −2.37 at N5, from +6.30 to +6.87 at Ba3, from −4.84 to +5.52 at Ni1, from −3.62 to +5.04 at Ni2 and from −5.87 to −5.12 at Ni3. An NQR line leaves out the hyperfine field of that order, which would split it.", "Where the asymmetry is near 1, Vzz's sign and axis say little.", "The remaining notes are on the crystal's structure and ground state.", "In its magnetic order, a distortion shifts atoms by up to 0.02 Å, which is averaged out in the structure that is given.", "Calculated moments can open a gap as narrow as this crystal's in one that is really a metal, as r²SCAN's do in TaSe₂, though a real gap may also be wider."]}, "run_times": {"this_property": ["Our DFT code, r²SCAN single point with electric field gradients (42 atoms, 96 k-points, spin-polarised): 11 min on 16 vCPUs (AMD EPYC).", "Our DFT code, r²SCAN single point (42 atoms, 96 k-points, spin-polarised): 13 min on 16 vCPUs (AMD EPYC).", "Together these used 6.6 vCPU-hours."]}}